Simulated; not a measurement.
{"formula": "NiRh4Pt4", "space_group": "I4/mmm", "property": "relaxed structure and formation energy", "method": {"name": "r²SCAN", "program": "dft", "known_error": "On magnetic metals in our tests, it missed measured formation enthalpies by 0.08 eV per atom and volumes by 2% on average. Its competing phases and elements may have used any of our builds. Put on one zero, their energies agreed within 0.13 meV per atom in nine of ten, but about one magnetic run in fifty ended in another state."}, "notes": ["A learned potential took the relaxation's first steps, and DFT finished it. No distortion of lower symmetry was looked for, except any that an order of spins or orbitals brings, so the crystal may be unstable against one.", "The values with spin–orbit coupling rest on a further run, with no atom moved and the spins started along c. All the others leave it out.", "The hull is built from a list of measured and predicted phases of these elements, in the same method. Most of those were relaxed by a learned potential and then loosely by DFT, which in a few left the potential's cell as it was.", "In our tests the cohesive energies of 22 transition metals missed by 0.4 eV per atom on average, and a compound carries its elements' errors in proportion.", "The states at the Fermi level are averaged over about 0.1 eV.", "The formation energy is relative to ferromagnetic fcc Ni, fcc Rh and fcc Pt.", "Our list of phases has no other structure of this formula, so none was compared.", "r²SCAN can give a metal moments that are too large, or that the real one lacks, and can choose the wrong order."], "structure": {"cell": {"a": 8.191, "c": 3.818}, "sites": [["Ni", "2a", 0, 0, 0], ["Rh", "8i", 0.3375, 0, 0], ["Pt", "8h", 0.3357, 0.3357, 0]], "relaxed_in": "r²SCAN", "before_relaxation": {"source": "a calculated one from the Alexandria database", "space_group": "I4/mmm", "cell": {"a": 8.245, "c": 3.876}, "sites": [["Ni", "2a", 0, 0, 0], ["Rh", "8i", 0.3362, 0, 0], ["Pt", "8h", 0.3356, 0.3356, 0]]}}, "values": {"formation_energy_eV_per_atom": -0.036, "energy_above_hull_meV_per_atom": 23, "cohesive_energy_eV_per_atom": 5.5, "band_gap_eV": 0.0, "states_at_fermi_level_per_eV_per_atom": 1.12, "unenhanced_sommerfeld_coefficient_mJ_per_K2_per_mol_of_atoms": 2.65, "density_g_per_cm3": 16.21, "volume_Å3_per_atom": 14.23, "magnetic_order": "ferromagnetic", "kind_of_order_is_decided_in_this_method": true, "net_moment_μB_per_formula_unit": 5.03, "formation_energy_with_spin_orbit_eV_per_atom": -0.034, "band_gap_with_spin_orbit_eV": 0.0, "states_at_fermi_level_with_spin_orbit_per_eV_per_atom": 1.16, "dimensions_of_bonding": 3, "is_polar": false, "nearest_neighbours_Å": {"Rh–Rh": 2.66, "Pt–Pt": 2.69, "Ni–Pt": 2.7}, "neighbours": {"Ni": "8 Pt at 2.70 Å and 4 Rh at 2.76 Å [cuboctahedron]", "Rh": "5 Rh (1 at 2.66 and 4 at 2.68 Å), 6 Pt (4 at 2.73 and 2 at 2.75 Å) and 1 Ni at 2.76 Å [cuboctahedron]", "Pt": "4 Pt (2 at 2.69 and 2 at 2.75 Å), 2 Ni at 2.70 Å and 6 Rh (4 at 2.73 and 2 at 2.75 Å) [cuboctahedron]"}, "shortest_distances_of_other_pairs_Å": {"Ni–Ni": 3.82}, "lowest_mixture_of_other_formulas": [{"formula": "Rh3Pt", "space_group": "I4/mmm", "share_of_atoms": 0.444, "formation_energy_eV_per_atom": -0.023, "structure_is_from": "the Materials Project"}, {"formula": "NiPt2", "space_group": "I4/mmm", "share_of_atoms": 0.333, "formation_energy_eV_per_atom": -0.125, "structure_is_from": "Alexandria"}, {"formula": "RhPt", "space_group": "I4_1/amd", "share_of_atoms": 0.222, "formation_energy_eV_per_atom": -0.029, "structure_is_from": "Alexandria"}], "energy_above_that_mixture_meV_per_atom": 23}, "run_times": {"relaxation_and_ground_state": ["The learned potential PET-OMat, first guess at the structure, which DFT may not use (9 atoms): 13 s on 4 vCPUs (AMD EPYC).", "r²SCAN single point, 7 runs (9 atoms): from 7 s (81 k-points, spin-polarised) to 30 s (648 k-points, spin-polarised) on 4 vCPUs (AMD EPYC), summing to 1.8 min.", "r²SCAN single point, 10 runs (spin-polarised): from 13 s (18 atoms, 180 k-points, light settings) to 68 s (36 atoms, 320 k-points) on 16 vCPUs (AMD EPYC), summing to 3.9 min.", "r²SCAN relaxation, 3 runs (spin-polarised): from 17 s (9 atoms, 320 k-points, 5 steps) to 58 s (36 atoms, 80 k-points, 4 steps) on 16 vCPUs (AMD EPYC), summing to 94 s.", "r²SCAN single point with band energies (9 atoms, 1,280 k-points, bands at 159 k-points, spin-polarised): 27 s on 16 vCPUs (AMD EPYC).", "r²SCAN single point with density of states (9 atoms, 192 k-points, 1,536-point k-mesh for the density of states, spin-polarised): 14 s on 16 vCPUs (AMD EPYC).", "r²SCAN+SOC single point with density of states (9 atoms, 192 k-points, 1,536-point k-mesh for the density of states): 38 s on 16 vCPUs (AMD EPYC).", "Together these used 2.0 vCPU-hours."]}}